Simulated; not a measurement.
{"material": "amorphous Si₇₇K₂₃ oxide", "family": "silicate glasses and oxynitrides", "design": {"base": "Si", "second": "K", "second_percent": 23, "third": null, "third_percent": 0, "fourth": null, "fourth_percent": 0, "nitrogen": 0}, "nominal_atomic_percent": {"K": 8.66, "O": 62.34, "Si": 29.0}, "method": "One cell of this glass, which learned potentials quenched from the melt and DFT then relaxed. One cell's values scatter about the glass's. Springs kept the hot anions from pairing. So fast a quench leaves more disorder than a real glass has, and the composition may really crystallise or unmix. VASP then calculated the cells in r²SCAN+rVV10 at one k-point, without spin. A cell counts as relaxed if no force is over 0.15 eV/Å. A learned potential proposes how the ions follow a strain or a field, and directions in which it slides are pinned. That can leave one cell's modulus a fifth too high. The moduli are Voigt's averages, an upper bound. Neighbours are counted within 1.32 times the cation's usual distance to its three nearest anions, and their means are over the cations. The mean bond length averages each kind of bond's median. The formation energy is from the elements' crystals and molecules, whose runs had their own cutoff and k-meshes, with no correction. The electrons' responses are plain r²SCAN's. The spectrum is of independent electrons on a finer mesh, with the empty bands raised by HSE06's shift. Tauc's line is fitted where α is 30,000 to 200,000 per cm, and no gap is given where it ends well below the cells' lowest transitions. The index is at 633 nm, from ε∞ in a finite field, with that spectrum's dispersion.", "check_against_measurements": {"summary": "Against measurements on dense films and bulk glasses of oxides and oxynitrides, this method's mean error, and its root-mean-square error in a change, were: density 1% low and 5% (45 cases); Young's modulus 18% low and 21% (29 cases); index 1% high and 3% (34 cases); dielectric constant κ 3% low and 37% (76 cases); Tauc gap 13% low and 23% (31 cases, and 1 with no value). Over amorphous materials of all sorts, they were 1% high and 2% for 50 bond lengths, and 1% high and 13% for 53 coordination numbers. No formation energy or thermal conductivity was compared.", "properties": {"density": {"bar": "met", "least_change_taken_as_resolved": "12%"}, "Young's modulus": {"bar": "missed, with an error in a change of 21% (23% among films), against a bar of 11% and 64% for predicting no change", "least_change_taken_as_resolved": "26%"}, "refractive index": {"bar": "missed, with an error in a change of 4.1% among films, against a bar of 3.5% and 19% for predicting no change", "least_change_taken_as_resolved": "7%"}, "dielectric constant κ": {"bar": "missed, with an error in a change of 37% (45% among films), against a bar of 15% and 90% for predicting no change", "least_change_taken_as_resolved": "57%"}, "Tauc gap": {"bar": "missed, with an error in a change of 23%, against a bar of 9% and 39% for predicting no change", "least_change_taken_as_resolved": "26%"}, "mean bond length": {"bar": "missed, with an error in a change of 2.7% among films, against a bar of 2% and 22% for predicting no change", "least_change_taken_as_resolved": "4%"}, "mean coordination number": {"bar": "missed, with an error in a change of 13% (15% among films), against a bar of 10% and 69% for predicting no change", "least_change_taken_as_resolved": "17%"}}}, "atoms_in_the_cell": {"K": 10, "O": 63, "Si": 29}, "density_g_per_cm3": 2.16, "youngs_modulus_gpa": 38.493, "mean_coordination": 4.462, "mean_bond_length_angstrom": 2.014, "formation_energy_ev_per_atom": -2.842, "bulk_modulus_gpa": 21.975, "shear_modulus_gpa": 15.932, "failures": [], "structure_from_the_learned_potential": {"cubic_cell_side_angstrom": 11.88, "positions_angstrom": {"K": [[8.434, 1.587, 8.057], [6.824, 4.055, 4.831], [5.295, 0.42, 4.518], [7.833, 2.841, 0.994], [4.298, 1.969, 1.443], [9.465, 8.006, 9.719], [11.458, 10.413, 6.689], [1.143, 2.732, 1.453], [10.25, 0.454, 0.118], [6.016, 9.711, 0.149]], "O": [[1.481, 4.346, 6.369], [2.43, 10.192, 7.685], [10.436, 2.478, 1.688], [9.375, 2.376, 10.472], [1.865, 2.987, 8.55], [9.336, 6.606, 4.634], [3.962, 7.478, 3.542], [11.872, 2.179, 6.799], [4.781, 6.308, 1.301], [2.558, 10.662, 10.359], [8.492, 11.82, 3.593], [6.438, 4.267, 10.863], [6.586, 7.727, 2.411], [11.537, 8.803, 8.539], [1.119, 6.906, 7.289], [0.047, 6.238, 4.607], [6.752, 9.2, 7.666], [7.177, 6.403, 9.477], [0.623, 0.376, 5.019], [6.734, 6.712, 6.801], [5.942, 4.629, 8.281], [0.209, 7.73, 2.459], [8.861, 2.54, 3.89], [1.686, 8.298, 4.581], [7.342, 1.336, 5.68], [9.95, 0.84, 5.6], [3.761, 0.746, 9.11], [10.402, 4.668, 6.052], [2.989, 5.329, 8.231], [8.728, 8.598, 6.182], [4.089, 3.601, 9.904], [11.463, 2.558, 4.166], [2.923, 11.268, 5.262], [2.594, 7.912, 1.203], [2.26, 1.215, 11.534], [2.473, 1.867, 6.135], [2.127, 8.203, 9.387], [7.161, 6.524, 0.219], [3.802, 8.83, 5.862], [2.751, 1.36, 3.497], [4.873, 10.881, 6.912], [4.513, 9.436, 9.1], [1.947, 4.77, 10.605], [10.292, 4.627, 3.311], [6.447, 0.991, 2.276], [6.806, 4.954, 2.412], [4.79, 0.261, 11.171], [0.464, 6.329, 0.287], [6.11, 2.11, 9.441], [6.463, 10.301, 2.91], [0.109, 6.443, 9.631], [6.267, 11.433, 9.044], [8.056, 4.256, 7.27], [3.114, 6.293, 5.719], [8.613, 8.886, 3.556], [6.446, 8.573, 4.977], [9.032, 6.285, 7.871], [2.221, 5.843, 2.281], [8.962, 5.027, 10.792], [11.363, 4.197, 11.001], [10.975, 8.689, 4.69], [8.1, 11.147, 0.96], [10.329, 4.059, 8.642]], "Si": [[2.705, 4.153, 9.317], [2.15, 5.724, 6.894], [0.274, 7.745, 4.081], [5.654, 3.697, 9.549], [7.428, 11.618, 2.311], [9.959, 3.803, 10.248], [8.54, 1.129, 4.696], [5.621, 10.212, 8.18], [3.53, 6.865, 2.101], [9.419, 8.214, 4.762], [11.401, 1.513, 5.381], [6.987, 8.884, 3.451], [2.209, 0.826, 4.855], [7.303, 5.664, 7.951], [7.139, 8.235, 6.411], [1.262, 6.968, 1.498], [10.244, 2.997, 3.139], [3.156, 7.697, 4.929], [0.486, 5.431, 10.821], [10.498, 5.472, 4.651], [9.591, 4.834, 7.441], [2.868, 9.612, 9.17], [7.437, 5.566, 10.837], [1.476, 2.834, 6.978], [3.437, 10.307, 6.411], [3.128, 0.31, 10.628], [0.707, 7.665, 8.696], [5.3, 0.727, 9.669], [6.409, 6.265, 1.685]]}}, "structure_relaxed_by_dft": {"cubic_cell_side_angstrom": 11.939, "positions_angstrom": {"K": [[8.501, 1.628, 8.092], [6.869, 4.053, 4.868], [5.323, 0.422, 4.562], [7.863, 2.856, 1.008], [4.295, 1.877, 1.442], [9.584, 7.941, 9.875], [11.567, 10.42, 6.709], [1.144, 2.667, 1.5], [10.275, 0.484, 0.167], [6.025, 9.835, 0.158]], "O": [[1.48, 4.38, 6.397], [2.443, 10.249, 7.697], [10.471, 2.534, 1.708], [9.402, 2.412, 10.546], [1.869, 3.001, 8.568], [9.39, 6.642, 4.686], [3.977, 7.489, 3.591], [11.919, 2.206, 6.821], [4.817, 6.266, 1.381], [2.595, 10.731, 10.365], [8.533, 11.869, 3.622], [6.463, 4.278, 10.882], [6.599, 7.781, 2.397], [11.591, 8.835, 8.607], [1.102, 6.941, 7.333], [0.042, 6.268, 4.644], [6.782, 9.27, 7.661], [7.211, 6.436, 9.526], [0.617, 0.382, 5.054], [6.786, 6.768, 6.838], [5.968, 4.683, 8.306], [0.236, 7.737, 2.474], [8.907, 2.534, 3.923], [1.682, 8.323, 4.615], [7.383, 1.328, 5.716], [9.998, 0.837, 5.626], [3.784, 0.764, 9.097], [10.456, 4.708, 6.119], [2.968, 5.359, 8.282], [8.774, 8.66, 6.188], [4.111, 3.62, 9.909], [11.505, 2.552, 4.187], [2.926, 11.346, 5.283], [2.641, 7.907, 1.237], [2.291, 1.235, 11.532], [2.46, 1.894, 6.144], [2.148, 8.256, 9.408], [7.156, 6.527, 0.217], [3.812, 8.901, 5.865], [2.73, 1.373, 3.506], [4.89, 10.95, 6.918], [4.537, 9.492, 9.095], [1.947, 4.742, 10.655], [10.327, 4.644, 3.385], [6.478, 0.993, 2.321], [6.924, 5.009, 2.459], [4.821, 0.288, 11.163], [0.524, 6.338, 0.297], [6.133, 2.138, 9.422], [6.507, 10.348, 2.936], [0.154, 6.477, 9.7], [6.293, 11.504, 9.041], [8.101, 4.299, 7.33], [3.115, 6.351, 5.784], [8.654, 8.899, 3.551], [6.487, 8.602, 4.983], [9.08, 6.338, 7.921], [2.241, 5.847, 2.335], [8.987, 5.065, 10.852], [11.395, 4.251, 11.071], [11.024, 8.724, 4.681], [8.125, 11.213, 0.981], [10.368, 4.102, 8.713]], "Si": [[2.708, 4.16, 9.351], [2.14, 5.761, 6.94], [0.273, 7.769, 4.099], [5.678, 3.726, 9.557], [7.46, 11.675, 2.344], [9.995, 3.841, 10.319], [8.584, 1.121, 4.728], [5.646, 10.274, 8.181], [3.564, 6.858, 2.152], [9.464, 8.253, 4.772], [11.447, 1.517, 5.413], [7.024, 8.916, 3.456], [2.202, 0.839, 4.875], [7.341, 5.717, 7.992], [7.185, 8.286, 6.423], [1.301, 6.97, 1.525], [10.282, 3.022, 3.176], [3.161, 7.74, 4.968], [0.507, 5.445, 10.882], [10.549, 5.504, 4.712], [9.636, 4.88, 7.507], [2.89, 9.665, 9.182], [7.453, 5.585, 10.884], [1.467, 2.863, 6.995], [3.45, 10.375, 6.421], [3.156, 0.327, 10.621], [0.719, 7.704, 8.748], [5.329, 0.751, 9.654], [6.458, 6.291, 1.71]]}}, "run_times": ["melt and quench on the learned potential PET-MAD-S 1.6 (with VASP's single points, to correct its pressure), 6 runs (99 to 102 atoms): 3,376 to 7,270 s each on 4 vCPUs (AMD EPYC, Intel Xeon).", "r²SCAN+rVV10 relaxation in VASP, 6 runs (99 to 102 atoms): 261 to 1,187 s each on 16 vCPUs (AMD EPYC, Intel Xeon).", "r²SCAN response to a field in VASP, 4 runs (99 to 102 atoms): 767 to 3,184 s each on 16 vCPUs (AMD EPYC, Intel Xeon).", "r²SCAN+rVV10 force constants in VASP, 4 runs (99 to 102 atoms): 482 to 927 s each on 16 vCPUs (AMD EPYC, Intel Xeon).", "r²SCAN+rVV10 elastic constants in VASP, 6 runs (99 to 102 atoms): 742 to 1,034 s each on 16 vCPUs (AMD EPYC, Intel Xeon).", "HSE06 levels in VASP, 4 runs (99 to 102 atoms): 135 to 214 s each on 16 vCPUs (AMD EPYC, Intel Xeon).", "r²SCAN optical spectrum in VASP, 4 runs (99 to 102 atoms): 458 to 575 s each on 16 vCPUs (AMD EPYC, Intel Xeon).", "r²SCAN response to a field in VASP (again, by damped steps, as the Born charges had missed their sum rule) (102 atoms): 1,665 s on 16 vCPUs (Intel Xeon)."]}